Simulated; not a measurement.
{"formula": "NiSn2Te2F2", "space_group": "P-4m2", "property": "lattice thermal conductivity", "of": {"temperature_K": 300}, "method": {"name": "harmonic phonons by finite displacements in r²SCAN", "program": "Our DFT code for the forces and phonopy 4.13 for the interpolation, with our own scripts for the force constants and sums", "known_error": "In our tests of r²SCAN, 11 of 136 crystals with a measured structure had an imaginary mode, and in 7 crystals whose lowest mode was at 20i to 73i cm⁻¹, VASP's lay within 9 cm⁻¹ of it."}, "notes": ["The electrons are smeared by 0.15 eV, which weakens any anomaly that comes from the Fermi surface.", "In a metal an imaginary mode can depend on the functional: in our test on a compound without moments, one of about 70i cm⁻¹ in r²SCAN was a real 75 in PBEsol.", "The k-points can move a metal's low modes far: in our tests a denser mesh raised one by half in one metal, and made a large imaginary one real in another.", "The values leave out spin–orbit coupling."], "caution": "Some of these results are doubtful; see the notes after them.", "structure": {"cell": {"a": 4.012, "c": 9.201}, "sites": [["Ni", "1a", 0, 0, 0], ["Sn", "2g", 0, 0.5, 0.3365], ["Te", "2g", 0, 0.5, 0.8416], ["F", "1c", 0.5, 0.5, 0.5], ["F", "1d", 0, 0, 0.5]], "relaxed_in": "r²SCAN", "starting_structure": "a calculated one from the Open Quantum Materials Database"}, "values": {"conductivity_W_per_m_K": null}, "ground_state": {"method": "r²SCAN", "program": "our DFT code", "energy_above_hull_meV_per_atom": 209, "magnetic_order": "none"}, "notes_on_the_results": {"notes": ["No conductivity was calculated, since the Boltzmann equation needs every phonon to be real.", "The imaginary modes weren't calculated again with more k-points, although too few can make one where the bands are steep.", "There are imaginary modes at 6 of the 6 wavevectors that were calculated. The lowest calculated mode is 84i cm⁻¹ at Γ. It has 59% of its kinetic energy on Sn and 29% on F, and moves the atoms mostly perpendicular to c. F moves furthest. So the crystal, as calculated, would distort at 0 K, unless zero-point motion prevents it. Heat can make such a structure stable, which harmonic phonons can't show."]}, "run_times": {"this_property": ["Our DFT code, r²SCAN single point (7 atoms, 576 k-points): 35 s on 4 vCPUs (Intel Xeon).", "Our DFT code, r²SCAN single point, 36 runs: from 11 s (7 atoms, 576 k-points) to 87 s (14 atoms, 288 k-points) on 16 vCPUs, summing to 28 min.", "phonopy, phonon spectrum and thermal properties from given force constants (7 atoms): 2 s on 4 vCPUs (AMD EPYC).", "phonopy, phonon density of states from given force constants (7 atoms): 2 s on 4 vCPUs (AMD EPYC).", "Together these used 7.6 vCPU-hours."]}}